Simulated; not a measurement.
{"title": "Ligand exchange on a hydrogen-ended face, on Si(100)-(2×1), with one H on each dimer atom: Zr(OMe)₄ monomer binds at Si–H and loses OMe as MeOH", "sort": "ligand exchange on a hydrogen-ended face", "process": "Steps of this sort occur in a precursor's half-cycle of atomic layer deposition. These molecules and this surface are one of many combinations that were calculated for comparison, and need not be a working process.", "equation": "Si–H* + Zr(OMe)₄ → Si–Zr(OMe)₃* + MeOH", "notation": "A star marks what is bound to the surface. OMe is methoxo. Zr(OMe)₄ arrives as a monomer. Such compounds can form dimers or chains, and the energies leave out what it takes to part those.", "surface": "Si(100)-(2×1), with one H on each dimer atom", "molecules": ["Zr(OMe)₄, tetramethoxozirconium", "MeOH, methanol"], "series": [{"series": "on several surfaces: Zr(OMe)₄ monomer binds at X–H and loses OMe as MeOH", "what_changes": "the surface", "here": "Si(100)-(2×1), with one H on each dimer atom"}, {"series": "on Si(100)-(2×1), with one H on each dimer atom: M(OMe)₄ binds at Si–H and loses OMe as MeOH", "what_changes": "the central atom M", "here": "Zr (monomer)"}, {"series": "on Si(100)-(2×1), with one H on each dimer atom: ZrL₄ binds at Si–H and loses L as HL", "what_changes": "the ligand L", "here": "OMe (monomer)"}], "method": {"slab": "The slab was cut from the bulk crystal, with 7 atomic layers and an H-capped back. The lowest 2 layers and their H are held. The cell has r²SCAN+rVV10's own lattice constants. This is the flat monohydride, whereas a wafer that was last cleaned in HF is rougher and richer in H. For this record DFT relaxed all but the 32 held atoms of the slab's 80 (Si₅₆H₂₄), in a periodic cell of 10.87 by 10.87 Å at 90° (1.18 nm²) that is 30 Å high. Any DFT that went into making the slab beforehand, as for its lattice constants, was done in our DFT code, another plane-wave PAW code.", "dft": "Plane-wave PAW DFT in VASP 6.6.1, with a cutoff of 500 eV, a 2×2 mesh of k-points shifted from Γ by 0.5 and 0.5 of a step, Gaussian smearing of 0.01 eV and a dipole correction. Each gas is one molecule in a box, at the same cutoff. The PAW datasets are VASP's C_GW_new, H_GW, O_GW_new, Si and Zr_sv_GW, whose projectors are applied in real space on slabs. Structures were converged on r²SCAN+rVV10's own forces, to 0.03 eV/Å unless a doubt says otherwise, by our optimiser, in which a learned potential only chooses the next point. Each energy is then a single point from a fresh start, with its total moment held at a whole number. Where a closed shell on a slab had orbitals that polarise easily, or a narrow gap, a start with opposed moments was tried too, and a triplet if that won, if the gap was narrow or, in r²SCAN+rVV10, if one atom had filled and empty levels close together. A molecule with a small gap was tried at other total moments. Other methods began from r²SCAN+rVV10's moments, and on a slab kept an open shell's total. The lowest state is given, and that search can miss a lower one. The values in HSE06-D3(BJ), rev-vdW-DF2 and RPBE are such single points on r²SCAN+rVV10's structures, and not those methods' own minima or saddles. RPBE has no dispersion term, so can put a state that dispersion binds, as it does a large adsorbed molecule, far too high. Short launches in RPBE start each run, seed its spins, and print the charges of r²SCAN+rVV10's orbitals, which they then hold still. Their energies and forces, of which VASP can warn, aren't used.", "search": "Paths were searched with the potential PET-MAD (PET-MAD-S 1.6, learned from r²SCAN without spin), with D3(BJ) added. From 2 choices of reacting atoms it relaxed 219 poses with the bonds half made, tried to climb from 31 of them to saddles, and drove the bonds from 20 other starts, and found 51 paths, repeats included. A second learned potential made 142 further searches for saddles and relaxed 200 poses of the adsorbed gas. 6 of the lowest paths were then tried in DFT. The record gives one that runs downhill from the gas if there is one, and otherwise the lowest, preferring those without side reactions. Each saddle has a negative curvature in DFT, and was followed down on both sides. A lower path, or another reaction altogether, may exist. Any barrier between the gas and the path's start wasn't searched for in DFT.", "clusters": "A value “on a cluster” is the slab's in HSE06-D3(BJ), plus the named method's less HSE06-D3(BJ)'s on C4H22O4Si4Zr, which is cut from each structure around the reacting atoms, with H on its 8 cut bonds. A gas is its own cluster. Those runs are PySCF's, all-electron and scalar-relativistic (X2C), with density fitting and no counterpoise correction. The functionals are in x2c-TZVPPall with added diffuse functions, and the VV10 and rVV10 terms are evaluated on densities that were converged without them. Whatever the cluster leaves out, such as most of a molecule's binding by dispersion, stays the hybrid's. As a test of the cut, the change from r²SCAN+rVV10 to HSE06-D3(BJ) in the barrier differs by 0.02 eV between cluster and slab, or 2% of that value. In six other cases, ωB97M-V's values on a cluster lay a mean 0.07 eV (6%) from its values on the whole slab in our DFT code, mostly binding more, and 0.19 eV (25%) for one adsorption.", "zero_point_terms": "They are harmonic, from the vibrations of 15 atoms at and around the reacting bonds, with all the others held. Each is for r²SCAN+rVV10's own states, and needn't suit a method whose value is between others. None is given for a value whose free molecule isn't wholly among those atoms. DFT's are from central differences of 0.03 Å, which soften the turning of an X–H, so that a free H₂'s or HF's reads up to about 200i cm⁻¹. "}, "known_errors": ["This sort of step hasn't been checked against measurements. Where 17 of our saddles' energies from the gas were set against experiments, mostly for small molecules on silicon and metals, r²SCAN+rVV10 was off by 0.38 eV on average (70% of their mean size), and too low in 16. On the same structures the error was 0.30 eV (55%) in rev-vdW-DF2, 0.28 eV (51%) in RPBE. These checks, and any counts of repeated searches, are from calculations in our DFT code, another code. On our DFT code's structures for 81 cases, VASP's barriers and energies differed from that code's by a mean 0.016 eV in r²SCAN+rVV10 (1.4% of their mean size), by 0.009 eV or less in HSE06-D3(BJ) and RPBE (under 1%), and by 0.031 eV in rev-vdW-DF2 (3%). In the 38 quickest of 64 cases that were repeated whole, r²SCAN+rVV10's values differed by a median 0.013 eV (1%). But three of those searches ended with another path or site, and had values up to fourfold, or 1.5 eV, apart.", "In 97 random steps of this kind, searched with one potential, a second search with twice the tries found a path more than 0.1 eV lower, or one with no barrier, in 16, where barriers averaged 0.9 eV. Three slower ones hadn't ended, and neither search can find a mechanism that wasn't among its routes.", "In our DFT code, a finer k-mesh moved barriers and reaction energies by under 0.01 eV on average (under 1%), and by 0.17 eV at most.", "Energies are electronic ones, extrapolated to no smearing, with no zero-point, thermal or entropy terms and no spin–orbit coupling. They hold for this slab and coverage, and the slab's size wasn't varied for this case."], "reacting_bonds": {"site_and_mechanism": "at a SiH bonded to three Si, with that group's own hydrogen", "bonds_to_form": ["H79–O83", "Zr81–Si55"], "bonds_to_break": ["Si55–H79"], "bonds_free_to_break_or_stay": ["Zr81–O83"]}, "outcome": "One saddle was found on the path. The path's largest rise is from the path's start to the products apart.", "values": [{"quantity": "barrier", "definition": "The energy of the saddle less that of the path's start.", "eV": {"r²SCAN+rVV10": 1.07, "HSE06-D3(BJ)": 1.1, "rev-vdW-DF2": 1.04, "RPBE": 1.08, "ωB97M-V on a cluster": 1.31}, "agreement": "The slab's 3 methods with dispersion span 0.06 eV, or 6% of r²SCAN+rVV10's value.", "zero_point_term_to_add_eV": {"r²SCAN+rVV10": -0.05}}, {"quantity": "saddle's energy from the gas", "definition": "The energy of the saddle less that of the reactants apart. It's negative where the saddle lies below the gas's level.", "eV": {"r²SCAN+rVV10": 0.57, "HSE06-D3(BJ)": 0.5, "rev-vdW-DF2": 0.56, "RPBE": 1.61, "ωB97M-V on a cluster": 0.74}, "agreement": "The slab's 3 methods with dispersion agree on the sign, and span 0.07 eV, or 12% of r²SCAN+rVV10's value. RPBE, without dispersion, has the same sign as r²SCAN+rVV10."}, {"quantity": "reverse barrier", "definition": "The energy of the saddle less that of the path's end.", "eV": {"r²SCAN+rVV10": 0.64, "HSE06-D3(BJ)": 0.74, "rev-vdW-DF2": 0.6, "RPBE": 0.57, "ωB97M-V on a cluster": 0.87}, "agreement": "The slab's 3 methods with dispersion span 0.14 eV, or 22% of r²SCAN+rVV10's value.", "zero_point_term_to_add_eV": {"r²SCAN+rVV10": -0.18}}, {"quantity": "largest rise", "definition": "Each method's own largest rise from one state to a later one, between the reactants and the products, among the states that it calculated. In r²SCAN+rVV10 it's from the path's start to the products apart.", "eV": {"r²SCAN+rVV10": 1.29, "HSE06-D3(BJ)": 1.11, "rev-vdW-DF2": 1.21, "RPBE": 1.61, "ωB97M-V on a cluster": 1.31}, "agreement": "The slab's 3 methods with dispersion span 0.18 eV, or 14% of r²SCAN+rVV10's value.", "zero_point_term_to_add_eV": {"r²SCAN+rVV10": 0.06}}, {"quantity": "adsorption energy", "definition": "The energy of the path's start less that of the reactants apart. It's negative where the gas binds, before it reacts. Only places near the reacting sites were searched.", "eV": {"r²SCAN+rVV10": -0.51, "HSE06-D3(BJ)": -0.6, "rev-vdW-DF2": -0.48, "RPBE": 0.53, "ωB97M-V on a cluster": -0.57}, "agreement": "The slab's 3 methods with dispersion agree on the sign, and span 0.12 eV, or 24% of r²SCAN+rVV10's value. RPBE, without dispersion, has the opposite sign to r²SCAN+rVV10."}, {"quantity": "reaction energy", "definition": "The energy of the products apart less that of the reactants apart. It's negative where the step releases energy. The surface after was relaxed from this path's end, and may not be in its lowest form.", "eV": {"r²SCAN+rVV10": 0.79, "HSE06-D3(BJ)": 0.5, "rev-vdW-DF2": 0.72, "RPBE": 1.17, "ωB97M-V on a cluster": 0.71}, "agreement": "The slab's 3 methods with dispersion agree on the sign, and span 0.29 eV, or 37% of r²SCAN+rVV10's value. RPBE, without dispersion, has the same sign as r²SCAN+rVV10."}, {"quantity": "reaction energy before anything leaves", "definition": "The energy of the path's end less that of the reactants apart.", "eV": {"r²SCAN+rVV10": -0.07, "HSE06-D3(BJ)": -0.24, "rev-vdW-DF2": -0.04, "RPBE": 1.04, "ωB97M-V on a cluster": -0.13}, "agreement": "The slab's 3 methods with dispersion agree on the sign, and span 0.20 eV. RPBE, without dispersion, has the opposite sign to r²SCAN+rVV10."}, {"quantity": "desorption energy of what leaves", "definition": "The energy of the products apart less that of the path's end. It includes the surface's relaxation afterwards, and no barrier to it was searched for.", "eV": {"r²SCAN+rVV10": 0.86, "HSE06-D3(BJ)": 0.75, "rev-vdW-DF2": 0.77, "RPBE": 0.13, "ωB97M-V on a cluster": 0.83}, "agreement": "The slab's 3 methods with dispersion agree on the sign, and span 0.11 eV, or 13% of r²SCAN+rVV10's value. RPBE, without dispersion, has the same sign as r²SCAN+rVV10.", "zero_point_term_to_add_eV": {"r²SCAN+rVV10": -0.06}}], "rate_constants": {"about": "log₁₀ of rates in s⁻¹ over one saddle at one site, by harmonic transition-state theory. Each takes its method's energies, and r²SCAN+rVV10's quantum vibrations of the atoms that the zero-point terms cover, with those under 50 cm⁻¹ raised to that. The spread is that of the methods with dispersion. It isn't the whole error, since tunnelling, other paths, anharmonic motion and the other atoms' entropy are left out. None is given where a barrier is too low for the theory, or from a molecule that the method binds by under 3kT. They haven't been checked against measurements, and aren't rates of growth or etching.", "tables": [{"of": "From the path's start over the saddle. The molecule can desorb instead, so this doesn't rank gases by how readily they react. The products lie above this saddle, so the whole step can be far slower.", "rates": [{"celsius": 100, "log10_per_second": {"r²SCAN+rVV10": -1.0, "HSE06-D3(BJ)": -1.3, "rev-vdW-DF2": -0.5, "RPBE": null, "ωB97M-V on a cluster": -4.1}, "spread_in_decades": 3.6}, {"celsius": 200, "log10_per_second": {"r²SCAN+rVV10": 2.0, "HSE06-D3(BJ)": 1.7, "rev-vdW-DF2": 2.4, "RPBE": null, "ωB97M-V on a cluster": -0.5}, "spread_in_decades": 2.9}, {"celsius": 300, "log10_per_second": {"r²SCAN+rVV10": 3.9, "HSE06-D3(BJ)": 3.7, "rev-vdW-DF2": 4.2, "RPBE": null, "ωB97M-V on a cluster": 1.9}, "spread_in_decades": 2.3}, {"celsius": 400, "log10_per_second": {"r²SCAN+rVV10": 5.3, "HSE06-D3(BJ)": 5.1, "rev-vdW-DF2": 5.5, "RPBE": null, "ωB97M-V on a cluster": 3.5}, "spread_in_decades": 2.0}]}, {"of": "Backwards from the path's end over the saddle. The molecule can desorb instead, so this doesn't rank gases by how readily they react.", "rates": [{"celsius": 100, "log10_per_second": {"r²SCAN+rVV10": 6.6, "HSE06-D3(BJ)": 5.3, "rev-vdW-DF2": 7.1, "RPBE": null, "ωB97M-V on a cluster": 3.5}, "spread_in_decades": 3.6}, {"celsius": 200, "log10_per_second": {"r²SCAN+rVV10": 8.0, "HSE06-D3(BJ)": 6.9, "rev-vdW-DF2": 8.4, "RPBE": null, "ωB97M-V on a cluster": 5.5}, "spread_in_decades": 2.9}, {"celsius": 300, "log10_per_second": {"r²SCAN+rVV10": 8.9, "HSE06-D3(BJ)": 8.0, "rev-vdW-DF2": 9.2, "RPBE": null, "ωB97M-V on a cluster": 6.9}, "spread_in_decades": 2.3}, {"celsius": 400, "log10_per_second": {"r²SCAN+rVV10": 9.5, "HSE06-D3(BJ)": 8.8, "rev-vdW-DF2": 9.8, "RPBE": null, "ωB97M-V on a cluster": 7.8}, "spread_in_decades": 2.0}]}]}, "notes": ["A separate search over sites and conformers found no product of this equation alone that lies more than 0.05 eV below this path's.", "HSE06-D3(BJ)'s exact exchange is on VASP's coarser grid (PRECFOCK = Fast). "], "states": {"about": "All of these are r²SCAN+rVV10's, unless a key names another method. An atom's number is its place in the cell, and a bonded neighbour is any atom within about 1.3 times the sum of the covalent radii, which at a saddle can be a mere contact. Energies count from the surface before the step, with any arriving gas far away. An imaginary wavenumber is from DFT's curvature along a direction that the optimiser's model gave, so its size is roughly a lower limit. Stiff vibrations are the harmonic ones above 1300 cm⁻¹, of the atoms around the reacting bonds alone. A slab's gap and edges are those of the whole thin slab at its k-points, surface states and underside included, so they aren't the material's own. Those points omit Γ, so they can overstate even the slab's gap, and serve only to compare states. Where a molecule has no bound empty level, its LUMO is a state of its box. The dipole is the whole cell's, and is positive where its positive end is on top. Bader's charges are left out where their basins were doubtful, and on a slab with covalent bonds between like atoms, where their signs can mislead. Hirshfeld's are on another scale, and are usually several times smaller. ", "in_order": [{"state": "the surface before the step", "is": "a minimum", "lengths_Å": {"Si55–H79": 1.49}, "stiff_vibrations_per_cm": [2152, 2159], "bonded_neighbours_Å": {"Si55": "H79 1.49, Si47 2.35, Si42 2.36, Si54 2.41", "H79": "Si55 1.49"}, "hirshfeld_charges_e": {"Si55": 0.07, "H79": -0.07}, "gap_eV": {"r²SCAN+rVV10": 1.69, "HSE06-D3(BJ)": 2.12}, "band_edges_from_the_vacuum_eV": {"r²SCAN+rVV10": {"highest_filled": -5.26, "lowest_empty": -3.56}, "HSE06-D3(BJ)": {"highest_filled": -5.5, "lowest_empty": -3.38}}, "dipole_e_Å": 0.04}, {"state": "the arriving gas", "is": "a molecule of ZrC₄H₁₂O₄", "lengths_Å": {"Zr81–O83": 1.93}, "stiff_vibrations_per_cm": [1470, 1484, 1485, 2974, 3037, 3039], "bonded_neighbours_Å": {"Zr81": "O98 1.93, O83 1.93, O93 1.93, O88 1.94", "O83": "C82 1.39, Zr81 1.93"}, "hirshfeld_charges_e": {"O83": -0.34}, "homo_lumo_gap_eV": {"r²SCAN+rVV10": 6.05, "HSE06-D3(BJ)": 6.58}}, {"state": "the path's start", "is": "a minimum", "energy_eV": -0.51, "lengths_Å": {"H79–O83": 2.7, "Zr81–Si55": 4.15, "Si55–H79": 1.49, "Zr81–O83": 1.94}, "stiff_vibrations_per_cm": [1456, 1466, 1472, 2156, 2181, 2949, 3016, 3044], "bonded_neighbours_Å": {"Si55": "H79 1.49, Si42 2.36, Si47 2.36, Si54 2.41", "H79": "Si55 1.49", "Zr81": "O93 1.93, O98 1.94, O83 1.94, O88 1.97", "O83": "C82 1.39, Zr81 1.94"}, "hirshfeld_charges_e": {"Si55": 0.08, "H79": -0.07, "O83": -0.33}, "gap_eV": {"r²SCAN+rVV10": 1.69, "HSE06-D3(BJ)": 2.12}, "dipole_e_Å": 0.26}, {"state": "the saddle", "is": "a saddle", "energy_eV": 0.57, "lengths_Å": {"H79–O83": 1.23, "Zr81–Si55": 3.2, "Si55–H79": 1.84, "Zr81–O83": 2.14}, "angles_deg": {"Si55–H79–O83": 172, "Zr81–O83–H79": 78, "H79–Si55–Zr81": 43, "O83–Zr81–Si55": 67}, "imaginary_wavenumber_per_cm": 956, "stiff_vibrations_per_cm": [1420, 1460, 1468, 1487, 2139, 2990, 3062, 3096], "bonded_neighbours_Å": {"Si55": "H79 1.84, Si47 2.36, Si42 2.37, Si54 2.42, Zr81 3.20", "H79": "O83 1.23, Si55 1.84, Zr81 2.24", "Zr81": "O88 1.92, O93 1.92, O98 1.94, O83 2.14, H79 2.24, Si55 3.20", "O83": "H79 1.23, C82 1.43, Zr81 2.14"}, "hirshfeld_charges_e": {"Si55": -0.06, "H79": 0.0, "O83": -0.24}, "gap_eV": {"r²SCAN+rVV10": 1.69, "HSE06-D3(BJ)": 2.12}, "dipole_e_Å": 0.76}, {"state": "the path's end", "is": "a minimum", "energy_eV": -0.07, "lengths_Å": {"H79–O83": 0.97, "Zr81–Si55": 2.81, "Si55–H79": 3.25, "Zr81–O83": 2.36}, "bonded_neighbours_Å": {"Si55": "Si42 2.37, Si47 2.37, Si54 2.42, Zr81 2.81", "H79": "O83 0.97", "Zr81": "O98 1.92, O93 1.94, O88 1.96, O83 2.36, Si55 2.81", "O83": "H79 0.97, C82 1.44, Zr81 2.36"}, "hirshfeld_charges_e": {"Si55": -0.13, "H79": 0.13, "O83": -0.18}, "gap_eV": {"r²SCAN+rVV10": 1.69, "HSE06-D3(BJ)": 2.12}, "dipole_e_Å": 0.6}, {"state": "the surface after the step", "is": "a minimum", "lengths_Å": {"Zr81–Si55": 2.75}, "stiff_vibrations_per_cm": [2121], "bonded_neighbours_Å": {"Si55": "Si42 2.36, Si47 2.36, Si54 2.42, Zr81 2.75", "Zr81": "O98 1.91, O93 1.92, O88 1.92, Si55 2.75"}, "hirshfeld_charges_e": {"Si55": -0.14}, "gap_eV": {"r²SCAN+rVV10": 1.7, "HSE06-D3(BJ)": 2.13}, "band_edges_from_the_vacuum_eV": {"r²SCAN+rVV10": {"highest_filled": -4.35, "lowest_empty": -2.65}, "HSE06-D3(BJ)": {"highest_filled": -4.61, "lowest_empty": -2.48}}, "dipole_e_Å": 0.64}, {"state": "the leaving gas", "is": "a molecule of CH₄O", "lengths_Å": {"H79–O83": 0.96}, "stiff_vibrations_per_cm": [1367, 1465, 1487, 1502, 2984, 3038, 3109, 3799], "bonded_neighbours_Å": {"H79": "O83 0.96", "O83": "H79 0.96, C82 1.42"}, "hirshfeld_charges_e": {"H79": 0.16, "O83": -0.24}, "homo_lumo_gap_eV": {"r²SCAN+rVV10": 6.37, "HSE06-D3(BJ)": 7.05}}]}, "structures": {"about": "Positions in Å of the reacting groups and the atoms that hold them, with the vacuum along +z. The slab is periodic in its plane, so two bonded atoms may be printed a cell apart. The minima and saddles are r²SCAN+rVV10's.", "the path's start": "Si42 6.87 9.43 13.74; Si47 9.59 12.16 13.72; Si54 10.37 8.67 14.95; Si55 8.67 10.37 14.94; H79 8.29 10.75 16.33; Zr81 7.97 9.22 18.87; C82 5.31 10.53 17.38; O83 6.37 9.88 18.01; H84 4.44 9.87 17.31; H85 5.02 11.43 17.93; H86 5.59 10.84 16.36; C87 9.54 6.57 18.23; O88 8.63 7.61 17.96; H89 10.06 6.27 17.31; H90 10.31 6.87 18.96; H91 9.02 5.69 18.62; C92 7.37 8.55 22.07; O93 7.64 8.74 20.71; H94 8.03 9.17 22.68; H95 7.52 7.50 22.35; H96 6.33 8.82 22.30; C97 10.21 11.59 18.44; O98 9.37 10.55 18.85; H99 9.64 12.37 17.92; H100 10.70 12.05 19.31; H101 10.99 11.22 17.76", "the saddle": "Si42 6.90 9.44 13.72; Si47 9.58 12.13 13.74; Si54 10.34 8.69 14.95; Si55 8.62 10.40 15.04; H79 7.62 11.07 16.43; Zr81 8.77 10.41 18.23; C82 5.69 11.05 17.49; O83 7.06 11.44 17.46; H84 5.53 10.20 18.16; H85 5.09 11.90 17.82; H86 5.36 10.76 16.48; C87 8.83 7.17 18.62; O88 8.58 8.50 18.28; H89 9.61 6.75 17.97; H90 9.17 7.09 19.66; H91 7.92 6.57 18.50; C92 8.36 11.31 21.40; O93 8.51 10.93 20.06; H94 9.16 12.00 21.70; H95 8.40 10.43 22.06; H96 7.40 11.81 21.54; C97 11.73 11.49 18.64; O98 10.58 11.05 17.96; H99 12.14 12.38 18.15; H100 11.49 11.74 19.68; H101 12.50 10.71 18.63", "the path's end": "Si42 6.91 9.46 13.72; Si47 9.57 12.12 13.73; Si54 10.34 8.70 14.94; Si55 8.63 10.40 15.05; H79 5.85 9.81 16.65; Zr81 8.19 11.04 17.75; C82 4.99 10.79 18.13; O83 5.96 10.68 17.07; H84 5.04 11.82 18.49; H85 3.99 10.59 17.74; H86 5.23 10.10 18.94; C87 8.40 8.62 19.75; O88 7.74 9.50 18.87; H89 9.49 8.72 19.69; H90 8.09 8.80 20.78; H91 8.14 7.58 19.49; C92 7.26 14.02 18.84; O93 7.51 12.80 18.21; H94 8.17 14.40 19.33; H95 6.47 13.92 19.59; H96 6.94 14.76 18.09; C97 11.40 11.02 18.54; O98 10.06 11.11 18.16; H99 11.94 11.93 18.25; H100 11.48 10.90 19.63; H101 11.88 10.16 18.05"}, "run_times": ["search for the step's paths with the learned potential PET-MAD and D3(BJ) (101 atoms): 2,523 s on 16 vCPUs (AMD EPYC).", "first guesses at the step's saddles with the learned potential PET-MAD and D3(BJ) (101 atoms): 621 s on 16 vCPUs (AMD EPYC).", "searches for saddles and their ends with a learned potential, and not DFT, 3 runs (101 atoms): 14 to 128 s each on one shared H100.", "relaxations with a learned potential, and not DFT, 2 runs (95 to 101 atoms): 22 to 27 s each on one shared H100.", "checks of the proposed structures with the learned potential PET-MAD and D3(BJ), 2 runs (101 atoms): 37 to 144 s each on 8 vCPUs (AMD EPYC, Intel Xeon).", "search for the lowest product with the learned potential PET-MAD and D3(BJ) (101 atoms): 292 s on 16 vCPUs (Intel Xeon).", "single points of a molecule or a capped cluster in HSE06-D3(BJ), ωB97M-V, r²SCAN+rVV10, in a triple-zeta basis, in PySCF, 3 runs (6 to 21 atoms): 17 to 185 s each on 8 vCPUs (AMD EPYC, Intel Xeon).", "single points of a molecule or a capped cluster in HSE06-D3(BJ), ωB97M-V, r²SCAN+rVV10, in a triple-zeta basis, in PySCF, 4 runs (29 to 35 atoms): 265 to 424 s each on 16 vCPUs (AMD EPYC, Intel Xeon)."]}